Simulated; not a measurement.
{"material": "amorphous Al₇₆Ba₁₂Sr₁₂ oxynitride with 31% N", "nominal_atomic_percent": {"Al": 34.63, "Ba": 5.47, "N": 16.88, "O": 37.56, "Sr": 5.47}, "how_its_cells_were_made": "The learned potential PET-MAD-S 1.6 cooled 6 melts of about 101 atoms (starting temperature 3400 to 4000 K) at 75 to 89 K/ps, with its pressure corrected to DFT's, to 45% of their starting temperature, and then to 300 K in a few ps. VASP, in r²SCAN+rVV10 without spin, then relaxed each glass's atoms and volume at 0 K. Springs kept the hot anions from pairing. So fast a quench leaves more disorder than a real glass has, and the composition may really crystallise or unmix.", "cell": "Number 3 of 6. One cell's values scatter about the glass's.", "atoms_in_the_cell": {"Al": 35, "Ba": 5, "N": 17, "O": 38, "Sr": 6}, "structure": {"method": "A learned potential's quench, last relaxed in r²SCAN+rVV10 by our DFT code.", "cubic_cell_side_angstrom": 11.133, "positions_angstrom": {"Al": [[4.19, 8.64, 6.86], [6.51, 6.65, 9.14], [7.27, 5.65, 0.98], [10.38, 4.32, 1.28], [8.82, 0.03, 6.08], [0.11, 4.07, 10.04], [2.06, 3.97, 7.36], [3.78, 7.2, 8.98], [10.01, 8.4, 7.18], [6.6, 0.33, 0.51], [6.08, 9.47, 9.06], [2.01, 8.04, 2.99], [8.83, 2.15, 7.32], [0.85, 9.46, 0.78], [5.9, 0.09, 6.32], [10.3, 5.21, 7.13], [4.51, 2.49, 7.59], [3.65, 1.38, 1.3], [1.56, 6.88, 6.34], [2.99, 0.67, 6.73], [2.08, 1.7, 9.57], [5.36, 5.29, 7.11], [8.41, 4.22, 8.45], [2.0, 11.01, 2.99], [7.32, 8.54, 2.45], [0.44, 1.69, 7.71], [7.06, 0.37, 3.47], [0.42, 1.28, 0.76], [6.91, 1.36, 8.93], [4.79, 9.21, 4.01], [6.1, 2.9, 1.83], [1.65, 9.28, 5.38], [1.83, 6.54, 0.25], [8.64, 2.82, 11.02], [4.75, 1.2, 4.23]], "Ba": [[4.4, 5.84, 3.65], [0.04, 2.43, 4.52], [9.69, 7.22, 10.55], [7.72, 3.81, 4.44], [10.28, 6.75, 3.94]], "N": [[3.88, 4.2, 7.44], [1.85, 7.47, 4.65], [10.17, 1.02, 6.86], [10.51, 2.73, 0.2], [6.16, 1.99, 3.41], [4.56, 1.41, 6.09], [5.75, 10.68, 4.52], [7.28, 2.02, 0.73], [8.44, 2.49, 9.16], [0.46, 5.32, 0.27], [0.92, 5.2, 6.6], [9.12, 3.85, 6.74], [6.84, 10.92, 9.89], [1.18, 3.17, 8.82], [7.41, 0.92, 7.05], [2.89, 10.02, 6.52], [5.2, 6.95, 7.88]], "O": [[6.07, 5.36, 5.52], [3.12, 6.2, 10.22], [5.65, 9.75, 7.32], [5.6, 8.27, 2.71], [7.38, 10.4, 1.96], [2.18, 1.66, 0.19], [3.36, 1.29, 8.44], [9.98, 5.01, 8.98], [0.63, 1.07, 2.48], [0.42, 8.54, 2.25], [9.5, 6.76, 6.73], [4.88, 0.19, 0.92], [7.93, 7.23, 1.43], [8.69, 4.63, 0.46], [4.75, 8.04, 5.29], [2.2, 10.43, 1.27], [8.61, 0.54, 4.37], [6.94, 5.14, 8.3], [10.79, 10.73, 0.41], [8.38, 8.47, 3.81], [0.5, 8.44, 6.53], [5.66, 2.53, 8.86], [4.42, 2.95, 1.21], [1.75, 2.03, 6.5], [2.73, 7.51, 7.58], [3.15, 9.45, 3.33], [10.15, 4.36, 3.0], [0.93, 10.5, 4.34], [7.33, 8.18, 9.2], [4.37, 8.84, 9.54], [8.88, 9.49, 6.45], [0.83, 0.56, 9.03], [2.71, 7.01, 1.75], [10.33, 8.84, 8.82], [1.26, 8.18, 10.81], [3.31, 1.11, 3.12], [6.23, 5.97, 10.74], [6.43, 4.66, 2.15]], "Sr": [[1.55, 9.42, 8.68], [4.16, 9.0, 0.81], [7.14, 7.78, 5.99], [4.58, 4.21, 10.31], [9.96, 10.32, 2.95], [9.48, 10.91, 9.44]]}}, "density": {"method": "The volume that VASP's r²SCAN+rVV10 gave after the learned potential's quench.", "known_error": "It was 4% from the measured density (root mean square) in 45 oxide glasses and dense films.", "g_per_cm3": 3.61}, "thermal_conductivity": {"method": "Calculated by the harmonic theory of Allen and Feldman, in r²SCAN+rVV10 without spin, by our plane-wave PAW DFT code. That relaxed the cell's atoms again at its volume, to 0.003 eV/Å, and found its force constants by perturbation theory, at 500 eV and Γ. They were interpolated to 4×4×4 wavevectors, with the long-ranged forces of the Born charges. A mode's diffusivity sums its couplings to the others by the heat flux, and we gave that sum's delta function a Gaussian's standard deviation of 1.3 meV, which is four spacings of the lower half of the modes. The modes have Bose–Einstein statistics, and the structure is frozen at every temperature. Anharmonicity, the long free paths of sound waves, any electrons' heat and a film's interfaces are left out.", "known_error": "It usually reads low, and it failed its check on films. For about 55 bulk oxide glasses at room temperature, it gave a median 0.8 of the measured value, and 0.65 to 1.1 for eight in ten. About a quarter of those were measured as diffusivities, which we multiplied by our own heat capacities. For 19 oxide and nitride films the median was 0.8 too, but that range was 0.5 to 1.6, and it predicted the changes between one laboratory's films no better than assuming none. In–Zn and In–Ga–Zn oxides read 0.45 to 0.75, and no oxide of Hf or Zr could be checked. Other temperatures are nearly unchecked, and the cold values can be much lower still, as Si₃N₄'s was at 100 K.", "at_300_k_w_per_m_k": 0.864, "along_x_y_and_z_at_300_k_w_per_m_k": [0.892, 0.874, 0.825], "by_temperature_w_per_m_k": {"100 K": 0.368, "150 K": 0.553, "200 K": 0.691, "250 K": 0.791, "300 K": 0.864, "400 K": 0.957, "500 K": 1.01, "600 K": 1.04}}, "dielectric_response": {"method": "Perturbation theory in r²SCAN+rVV10 by our DFT code, on a shifted 2×2×2 mesh, with the ions' part from the harmonic modes at Γ. One soft mode can dominate that part in a cell.", "known_error": "These weren't themselves checked against measurements. In 356 oxide cells both constants were a median 2% above those of a method in VASP, whose static constant erred by about 25% against measured oxides. That one was 1.6 to 1.8 times too high for five of nine films with much La or Zr, and only 0.4 to 0.6 of the four highest measured constants, those of Nb₂O₅, SrTa₂O₆, LaLuO₃ and a bismuth borate.", "electronic_dielectric_constant": 3.26, "static_dielectric_constant": 9.13, "mean_born_charges_e": {"Al": 2.49, "Ba": 2.64, "N": -2.27, "O": -2.02, "Sr": 2.48}}, "run_times": ["r²SCAN+rVV10 relaxation, perturbation theory with a field and Allen–Feldman sums in our DFT code (101 atoms): 408 s on 16 vCPUs (AMD EPYC)."]}